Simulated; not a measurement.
{"material": "P6₃/mmc Cr₂AlC(10-10) on P4₂/mnm IrO₂(100)", "family": "joints between two conductors", "design": {"substrate": "IrO2", "film": "Cr2AlC", "fit": 1}, "method": "One abrupt interface between two stoichiometric slabs in vacuum, at 0 K, with the film strained to the substrate. Indices are on the axes of each space group's standard setting. Each crystal was relaxed beforehand in r²SCAN+rVV10 in VASP. The learned potential PET-MAD ranked its faces and endings, and with D3 chose the arrangement, and but for magnetic metals and some other magnets set the film's thinning and inner displacements and each slab's far face, which DFT holds as they are. r²SCAN+rVV10 in our DFT code (PAW, 480 eV, dipole correction) relaxed up to 6 Å on each side of the interface, and the same atoms of each slab alone, for up to three pairs of endings. The values are those of the pair with the highest work of separation less the cost of its two cuts, which is the potential's less what the bare slabs gain in DFT.", "check_against_measurements": {"summary": "The works were compared with published values for 30 pairs. The 6 pairs of solid elements, whose values rest on estimated surface energies, were 0.27 J/m² off (root mean square), but the 24 of a metal on a carbide, nitride or boride, mostly measured as liquid drops and then raised by 28% (the median by which the solid metals' calculated surface energies exceed their liquids' measured surface tensions), were 1.3 J/m² too high on average, and their differences hardly beat predicting none (1.15 against 1.26 J/m²). The work functions of 41 faces, nearly all of elements, were 0.31 eV off, and 0.11 eV too low on average. Works between other compounds, and the distance, are unchecked. About a fifth of the library was added after this comparison: most of its magnets, ordered alloys and semimetals, every crystal of over 24 atoms, and those with Pr, Nd or a noble gas.", "properties": {"work of separation": {"bar": "missed, with an error in a change of 1.18 J/m², against a bar of 0.45 and 1.44 for predicting no change", "least_change_taken_as_resolved": "1.45 J/m²"}, "contact potential": {"bar": "missed, with an error in a change of 0.41 eV, against a bar of 0.30 and 0.82 for predicting no change", "least_change_taken_as_resolved": "0.45 eV"}}}, "warnings": ["Cr₂AlC is taken to have no magnetic order, and so has no spin here, whether or not r²SCAN would give it a moment.", "Nothing tests how far the two crystals would react in time, or whether this interface could be grown. Other faces, endings or oxygen contents can give very different values."], "caution": "Some of these results are doubtful; see the notes after them.", "substrate": {"formula": "IrO2", "space_group": "P4_2/mnm", "lattice_lengths_A": [4.47, 4.47, 3.159], "face": "(100)", "cells_in_the_ending": 1, "outer_planes_before_relaxing": "O, Ir at 0.9 Å, O at 1.7 Å, O at 2.2 Å", "on_the_relaxed_bare_face": "each element's outermost atom lies at a depth of 0.0 Å for O and 0.9 Å for Ir", "bare_work_function_eV": 6.18}, "film": {"formula": "Cr2AlC", "space_group": "P6_3/mmc", "lattice_lengths_A": [2.824, 2.824, 12.603], "face": "(10-10)", "cells_in_the_ending": 1, "outer_planes_before_relaxing": "Al, Cr₂ at 0.8 Å, C₂ at 1.6 Å, Cr₂Al at 2.4 Å", "on_the_relaxed_bare_face": "each element's outermost atom lies at a depth of 0.0 Å for Al, 1.0 Å for Cr and 1.5 Å for C", "note": "The lattice lengths are the unstrained crystal's, and the bare levels the strained film's.", "bare_work_function_eV": 4.43}, "fit": "2 cells of Cr₂AlC(10-10) on 5 of IrO₂(100), with [1-210] along [01-1], in 70.6 Å² and 170 atoms; the film is strained by +4.2% and −4.8% in the plane and +1.0% along its normal", "values": {"work_of_separation_J_per_m2": 3.02, "shortest_distance_across_A": 1.79, "contact_potential_eV": -1.75}, "standard_errors": {}, "definitions": {"work_of_separation_J_per_m2": "The energy to part the interface into two relaxed slabs, with the film still strained.", "shortest_distance_across_A": "The shortest distance between an atom of the substrate and one of the film.", "contact_potential_eV": "The film's work function less the substrate's, on the bare faces that join."}, "search": ["the learned potential PET-MAD, with D3's dispersion, relaxed 32 placings, and has a work of separation of 2.88 J/m² for this one", "IrO₂ ends, before relaxing and in one cell of its face, in O, Ir at 0.9 Å, O at 1.7 Å, O at 2.2 Å", "Cr₂AlC ends, before relaxing and in one cell of its face, in Al, Cr₂ at 0.8 Å, C₂ at 1.6 Å, Cr₂Al at 2.4 Å"], "other_endings": [], "bonding": "shortest distance across 1.79 Å (Al–O, the film's atom first); contacts within 1.17 times their covalent radii and 0.7 Å of both atoms' shortest: Al–O 7.1 per nm² at 1.79–1.99 Å, Cr–O 5.7 per nm² at 1.84–1.99 Å, Cr–Ir 2.8 per nm² at 2.30–2.39 Å, Al–Ir 4.2 per nm² at 2.36–2.45 Å", "structure": {"cell_A": [[3.159, 4.47, 0.0], [-9.477, 8.94, 0.0], [0.0, 0.0, 40.32]], "symbols": "O Ir O O Ir O O Ir O O Ir O O Ir O O Ir O O Ir O O Ir O O Ir O O Ir O O Ir O O Ir O O Ir O O Ir O O Ir O O Ir O O Ir O O Ir O O Ir O O Ir O O Ir O O Ir O O Ir O O Ir O O Ir O O Ir O O Ir O O Ir O O Ir O O Ir O Al Cr Cr C C Cr Cr Al Cr Cr Al C C Cr Cr Al Cr Cr Al C C Cr Cr Al Cr Cr Al C C Cr Cr Al Cr Cr Al C C Cr Cr Al Al Cr Cr C C Cr Cr Al Cr Cr Al C C Cr Cr Al Cr Cr Al C C Cr Cr Al Cr Cr Al C C Cr Cr Al Cr Cr Al C C Cr Cr Al", "substrate_atoms": 90, "positions_from_the_learned_potential_A": [[-6.32, 10.6, 6.82], [-4.74, 11.14, 7.82], [-6.32, 12.06, 8.67], [-4.74, 9.83, 9.22], [-6.32, 8.95, 10.07], [-7.9, 8.08, 10.94], [-6.32, 10.32, 11.46], [-4.74, 11.18, 12.32], [-6.32, 12.03, 13.18], [-4.74, 9.8, 13.7], [-6.33, 8.94, 14.57], [-7.89, 8.06, 15.44], [-6.34, 10.3, 16.0], [-4.75, 11.16, 16.85], [-6.31, 12.11, 17.7], [-4.78, 9.85, 18.36], [-6.38, 10.11, 19.64], [-7.11, 7.31, 20.57], [-3.16, 6.13, 6.82], [-1.58, 6.67, 7.82], [-3.16, 7.59, 8.67], [-1.58, 5.36, 9.22], [-3.16, 4.48, 10.07], [-1.58, 8.08, 10.94], [-3.16, 5.85, 11.46], [-1.58, 6.71, 12.32], [-3.16, 7.56, 13.18], [-1.58, 5.32, 13.7], [-3.15, 4.46, 14.55], [-1.57, 8.06, 15.39], [-3.14, 5.83, 15.91], [-1.57, 6.71, 16.8], [-3.18, 7.6, 17.46], [-1.61, 5.41, 18.28], [-3.12, 4.55, 19.22], [-1.49, 7.86, 19.76], [-6.32, 6.13, 6.82], [-4.74, 6.67, 7.82], [-6.32, 7.59, 8.67], [-4.74, 5.36, 9.22], [-3.16, 8.95, 10.07], [-4.74, 8.08, 10.94], [-3.16, 10.32, 11.46], [-4.74, 6.71, 12.32], [-6.32, 7.56, 13.18], [-4.74, 5.32, 13.7], [-3.17, 8.93, 14.55], [-4.76, 8.06, 15.37], [-3.19, 10.28, 15.96], [-4.75, 6.69, 16.72], [-6.29, 7.48, 17.79], [-4.77, 5.48, 18.32], [-3.1, 8.81, 19.07], [-4.42, 7.52, 20.03], [-0.0, 1.66, 6.82], [-7.9, 11.14, 7.82], [-0.0, 3.12, 8.67], [-7.9, 9.83, 9.22], [0.0, 0.01, 10.07], [1.58, 3.61, 10.94], [-0.0, 1.38, 11.46], [1.58, 2.24, 12.32], [0.0, 3.09, 13.18], [-7.9, 9.8, 13.7], [-6.31, 13.4, 14.58], [1.59, 3.58, 15.42], [-0.0, 1.35, 16.0], [1.56, 2.25, 16.86], [-0.0, 3.21, 17.63], [-7.96, 9.95, 18.39], [3.11, 4.46, 19.2], [1.48, 3.96, 20.18], [-0.0, 6.13, 6.82], [-1.58, 2.2, 7.82], [-3.16, 3.12, 8.67], [1.58, 5.36, 9.22], [0.0, 4.48, 10.07], [-1.58, 3.61, 10.94], [-0.0, 5.85, 11.46], [-1.58, 2.24, 12.32], [-3.16, 3.09, 13.18], [1.58, 5.32, 13.7], [0.01, 4.46, 14.57], [-1.58, 3.59, 15.41], [0.02, 5.81, 16.0], [-1.58, 2.26, 16.85], [-3.16, 3.21, 17.63], [1.57, 5.46, 18.33], [-0.02, 4.48, 19.09], [-1.52, 3.85, 20.09], [0.97, 5.68, 33.5], [-1.58, 5.64, 32.57], [1.95, 3.48, 32.58], [-7.3, 10.62, 32.13], [-1.81, 7.44, 32.12], [-3.4, 6.84, 31.16], [-7.29, 8.99, 31.16], [0.19, 4.56, 31.15], [-0.88, 6.76, 30.38], [2.82, 4.59, 30.39], [-4.56, 9.03, 30.51], [-8.1, 9.57, 29.57], [-2.6, 6.26, 29.57], [-4.3, 5.74, 28.73], [-7.98, 7.84, 28.74], [-0.6, 3.44, 28.76], [-1.67, 5.63, 27.94], [2.02, 3.49, 27.94], [-5.34, 7.91, 27.92], [-7.33, 10.7, 27.14], [-1.8, 7.35, 27.14], [-3.5, 6.85, 26.31], [-7.2, 8.98, 26.31], [0.18, 4.56, 26.31], [-0.88, 6.74, 25.54], [2.81, 4.61, 25.53], [-4.55, 9.04, 25.48], [-8.11, 9.59, 24.69], [-2.58, 6.24, 24.71], [-4.25, 5.73, 23.83], [-8.0, 7.86, 23.86], [-0.61, 3.42, 23.79], [-1.68, 5.61, 23.19], [2.06, 3.46, 23.08], [-5.33, 7.89, 23.13], [-7.43, 10.77, 22.15], [-1.71, 7.23, 22.23], [-3.43, 6.69, 21.53], [-7.28, 8.92, 21.5], [-4.51, 9.1, 20.96], [-0.61, 3.44, 33.5], [-3.16, 3.4, 32.57], [0.37, 1.24, 32.58], [-8.88, 8.38, 32.13], [-3.39, 5.2, 32.12], [-1.82, 9.07, 31.16], [-5.71, 11.22, 31.16], [-1.39, 2.32, 31.15], [-2.46, 4.52, 30.38], [1.24, 2.36, 30.39], [-6.14, 6.8, 30.51], [-6.52, 11.8, 29.57], [-4.18, 4.02, 29.57], [-2.72, 7.98, 28.73], [-6.4, 10.08, 28.74], [0.98, 5.68, 28.76], [-3.25, 3.4, 27.94], [0.45, 1.25, 27.94], [-3.77, 10.15, 27.92], [-8.91, 8.47, 27.14], [-3.38, 5.12, 27.14], [-1.92, 9.08, 26.31], [-5.63, 11.21, 26.3], [-1.39, 2.32, 26.32], [-2.46, 4.5, 25.53], [1.24, 2.38, 25.53], [-6.13, 6.8, 25.5], [-6.55, 11.83, 24.68], [-4.17, 4.0, 24.7], [-2.7, 7.95, 23.84], [-6.43, 10.11, 23.8], [0.97, 5.66, 23.81], [-3.28, 3.37, 23.17], [0.52, 1.25, 23.12], [-3.68, 10.19, 23.09], [-9.03, 8.58, 22.19], [-3.22, 4.98, 22.21], [-1.64, 8.86, 21.25], [-5.6, 11.32, 21.48], [-5.91, 6.74, 19.38]], "relaxed_positions_A": [[-6.32, 10.6, 6.82], [-4.74, 11.14, 7.82], [-6.32, 12.06, 8.67], [-4.74, 9.83, 9.22], [-6.32, 8.95, 10.07], [-7.9, 8.08, 10.94], [-6.32, 10.32, 11.46], [-4.74, 11.18, 12.32], [-6.32, 12.03, 13.18], [-4.74, 9.8, 13.7], [-6.33, 8.95, 14.57], [-7.9, 8.07, 15.45], [-6.35, 10.32, 15.98], [-4.76, 11.15, 16.86], [-6.33, 11.98, 17.83], [-4.84, 9.83, 18.37], [-6.39, 10.17, 19.73], [-7.12, 7.32, 20.48], [-3.16, 6.13, 6.82], [-1.58, 6.67, 7.82], [-3.16, 7.59, 8.67], [-1.58, 5.36, 9.22], [-3.16, 4.48, 10.07], [-1.58, 8.08, 10.94], [-3.16, 5.85, 11.46], [-1.58, 6.71, 12.32], [-3.16, 7.56, 13.18], [-1.58, 5.32, 13.7], [-3.15, 4.46, 14.54], [-1.57, 8.05, 15.37], [-3.14, 5.83, 15.9], [-1.57, 6.7, 16.77], [-3.17, 7.59, 17.45], [-1.58, 5.44, 18.27], [-3.1, 4.55, 19.19], [-1.48, 7.89, 19.79], [-6.32, 6.13, 6.82], [-4.74, 6.67, 7.82], [-6.32, 7.59, 8.67], [-4.74, 5.36, 9.22], [-3.16, 8.95, 10.07], [-4.74, 8.08, 10.94], [-3.16, 10.32, 11.46], [-4.74, 6.71, 12.32], [-6.32, 7.56, 13.18], [-4.74, 5.32, 13.7], [-3.17, 8.93, 14.55], [-4.76, 8.07, 15.37], [-3.2, 10.28, 15.96], [-4.74, 6.68, 16.71], [-6.3, 7.48, 17.77], [-4.74, 5.47, 18.3], [-3.08, 8.81, 19.05], [-4.41, 7.52, 19.98], [-0.0, 1.66, 6.82], [-7.9, 11.14, 7.82], [-0.0, 3.12, 8.67], [-7.9, 9.83, 9.22], [0.0, 0.01, 10.07], [1.58, 3.61, 10.94], [-0.0, 1.38, 11.46], [1.58, 2.24, 12.32], [0.0, 3.09, 13.18], [-7.9, 9.8, 13.7], [-6.31, 13.41, 14.58], [1.59, 3.61, 15.42], [-0.0, 1.36, 15.98], [1.56, 2.25, 16.85], [-0.0, 3.22, 17.6], [-7.97, 9.96, 18.35], [3.13, 4.53, 19.14], [1.51, 3.9, 20.09], [-0.0, 6.13, 6.82], [-1.58, 2.2, 7.82], [-3.16, 3.12, 8.67], [1.58, 5.36, 9.22], [0.0, 4.48, 10.07], [-1.58, 3.61, 10.94], [-0.0, 5.85, 11.46], [-1.58, 2.24, 12.32], [-3.16, 3.09, 13.18], [1.58, 5.32, 13.7], [0.01, 4.47, 14.57], [-1.58, 3.6, 15.39], [0.04, 5.82, 15.98], [-1.58, 2.27, 16.83], [-3.16, 3.22, 17.58], [1.57, 5.5, 18.34], [-0.01, 4.49, 19.07], [-1.52, 3.84, 20.07], [0.99, 5.67, 33.49], [-1.56, 5.62, 32.56], [1.97, 3.47, 32.57], [-7.28, 10.61, 32.12], [-1.79, 7.42, 32.11], [-3.38, 6.82, 31.15], [-7.27, 8.98, 31.15], [0.21, 4.55, 31.14], [-0.86, 6.75, 30.37], [2.84, 4.58, 30.38], [-4.54, 9.02, 30.5], [-8.08, 9.55, 29.55], [-2.58, 6.25, 29.55], [-4.28, 5.73, 28.72], [-7.96, 7.83, 28.72], [-0.59, 3.43, 28.75], [-1.65, 5.62, 27.93], [2.04, 3.47, 27.93], [-5.33, 7.9, 27.91], [-7.31, 10.69, 27.13], [-1.78, 7.34, 27.12], [-3.47, 6.83, 26.29], [-7.2, 8.97, 26.29], [0.19, 4.54, 26.3], [-0.86, 6.73, 25.52], [2.83, 4.59, 25.52], [-4.54, 9.03, 25.45], [-8.12, 9.59, 24.67], [-2.55, 6.21, 24.69], [-4.24, 5.72, 23.85], [-7.99, 7.85, 23.9], [-0.61, 3.4, 23.73], [-1.68, 5.6, 23.13], [2.09, 3.41, 23.01], [-5.31, 7.87, 23.09], [-7.35, 10.71, 22.04], [-1.71, 7.24, 22.21], [-3.42, 6.71, 21.51], [-7.25, 8.85, 21.52], [-4.52, 9.1, 20.9], [-0.59, 3.43, 33.49], [-3.14, 3.39, 32.56], [0.39, 1.23, 32.57], [-8.86, 8.37, 32.12], [-3.37, 5.19, 32.11], [-1.8, 9.06, 31.15], [-5.69, 11.21, 31.15], [-1.37, 2.31, 31.14], [-2.44, 4.51, 30.37], [1.26, 2.35, 30.38], [-6.12, 6.78, 30.5], [-6.5, 11.79, 29.55], [-4.16, 4.01, 29.55], [-2.7, 7.97, 28.72], [-6.38, 10.07, 28.72], [0.99, 5.67, 28.75], [-3.23, 3.38, 27.93], [0.46, 1.24, 27.93], [-3.75, 10.14, 27.91], [-8.89, 8.45, 27.13], [-3.36, 5.11, 27.12], [-1.89, 9.07, 26.3], [-5.62, 11.2, 26.29], [-1.38, 2.31, 26.3], [-2.44, 4.49, 25.52], [1.26, 2.37, 25.51], [-6.12, 6.78, 25.48], [-6.54, 11.82, 24.66], [-4.15, 3.99, 24.68], [-2.67, 7.93, 23.86], [-6.42, 10.1, 23.82], [0.99, 5.63, 23.75], [-3.27, 3.37, 23.12], [0.56, 1.24, 23.06], [-3.66, 10.17, 23.06], [-9.01, 8.56, 22.19], [-3.25, 5.0, 22.17], [-1.72, 8.88, 21.32], [-5.5, 11.29, 21.52], [-5.88, 6.73, 19.34]], "largest_force_eV_per_A": 0.052}, "notes_on_the_results": {"warnings": ["The joined cell has rearranged, moving an atom of Ir in IrO₂ by 1.4 Å, and another search could end elsewhere.", "The crystals have begun to react or mix, and the values include that. These atoms have lost at least half of their shortest bonds to their own crystal, and are bonded to the other: 1 Ir of IrO₂ (from O to Cr) and 2 O of IrO₂ (from Ir to Al)."]}, "run_times": ["structure search with the learned potential PET-MAD and D3 (170 atoms): 361 s on 16 vCPUs (Intel Xeon).", "r²SCAN+rVV10 relaxation of a slab in our DFT code, 3 runs (80 to 170 atoms): 88 to 719 s each on 16 vCPUs (AMD EPYC, Intel Xeon).", "r²SCAN+rVV10 single point of a slab in our DFT code, 3 runs (80 to 170 atoms): 87 to 374 s each on 16 vCPUs (Intel Xeon)."]}